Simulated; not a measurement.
{"formula": "BaCaPdSi3", "space_group": "Fmmm", "property": "optical response and colour of a metal", "method": {"name": "r²SCAN", "program": "dft", "known_error": "In our tests on 21 metals, its reflectance near 633 nm missed the measured one by 4 percentage points in the median, but by 19 to 28 in copper, TiN and AuAl₂, and in an earlier test by 38 in VN."}, "notes": ["The spectrum is that of independent particles, without local fields or spin–orbit coupling. The free electrons' damping isn't calculated, but taken as 0.1 eV. The transitions between bands are smeared by 0.1 eV, and their lifetimes, which would smooth peaks and dips, are left out.", "A reflectance is a flat surface's at normal incidence, and the colour is that of its mirror reflection in daylight. They and ε are means over polarisations. The film is free-standing and has that mean ε, and the sunlight is AM1.5G. The sphere is far smaller than the wavelength, and a value for a range is a mean over photon energy. The dip is the lowest clear local minimum from 390 to 750 nm, and its place is only rough.", "The lowest plasmon is taken as the first energy at which ε₁ rises through zero with an ε₂ under 2, or under 5 if that zero is sharp. The strongest peak of energy loss can lie far higher. Over 8 eV ε₁ often grazes zero, so the plasmon can be many eV wide, and another zero could have counted. Its energy hasn't been tested against measurement."], "values": {"unscreened_plasma_energy_of_free_electrons_eV": 2.62, "least_unscreened_plasma_energy_over_polarisations_eV": 1.46, "polarisation_of_plasmon_and_onset": "along a", "lowest_plasmon_eV": 12.21, "interband_onset_eV": null, "reflectance_percent": {"450 nm": 37, "550 nm": 35, "633 nm": 41, "650 nm": 42}, "permittivity_at_633_nm": {"ε1": 1.7, "ε2": 11}, "dip_in_reflectance": {"wavelength_nm": 490, "reflectance_percent": 33}, "interband_ε2": {"0.5 eV": 32, "0.75 eV": 16, "1 eV": 15, "1.25 eV": 15, "1.5 eV": 17, "2 eV": 10, "3 eV": 13, "5 eV": 5.6}, "colour_CIELAB": {"L*": 67, "a*": 6, "b*": 0, "C*": 6}, "sunlight_absorbed_by_an_opaque_piece_percent": 56, "daylight_through_a_10_nm_film_percent": 45, "width_of_hyperbolic_range_eV": 0.0, "absorption_of_a_small_sphere_in_water_um2_per_um3": {"400 to 700 nm": 14, "700 to 1350 nm": 7.2}, "mean_interband_ε2_from_800_to_2500_nm": 17}, "structure": {"cell": {"a": 8.321, "b": 9.244, "c": 14.578}, "sites": [["Ba", "8f", 0.25, 0.25, 0.25], ["Ca", "8h", 0, 0.2468, 0], ["Pd", "8i", 0, 0, 0.1633], ["Si", "8i", 0, 0, 0.339], ["Si", "16n", 0.2488, 0, 0.4208]], "relaxed_in": "r²SCAN", "starting_structure": "a calculated one from the Open Quantum Materials Database"}, "ground_state": {"method": "r²SCAN", "program": "dft", "energy_above_hull_meV_per_atom": 50, "magnetic_order": "none"}, "notes_on_the_results": {"notes": ["The free electrons' plasma energy is 2.62 eV (3.3 along a, 1.5 along b and 2.7 along c). The plasmon is given for light polarised along a, where the crystal conducts best. That polarisation's ε₁ first rises through zero at 1.01 eV, but with an ε₂ of 15 that is too damped to count as a plasmon. The lowest zero that is sharp, or has little loss, is the plasmon at 12.21 eV.", "Up to 8 eV, the mean ε₂ of the transitions between bands has a local peak of 14 at 3.3 eV. For light polarised along a, the ε₂ of the transitions between bands is already over 1 at 0.3 eV, the lowest energy that is looked at, so no onset is given. A clear window, in which it stays under 1 just above the plasmon, is looked for only where the plasmon lies under 5 eV.", "At 633 nm, by axis, ε is −2.1 + 13i along a, 7.0 + 4.6i along b and 0.15 + 14i along c. Depending on the polarisation, it reflects 50% along a, 26% along b and 48% along c, a contrast of 25 points by the unrounded values.", "Between 0.5 and 5 eV, a small sphere of it in water absorbs with its most prominent peak at 2.16 eV, where its cross-section for each volume is 15 μm² per μm³ and ε is −0.12 + 11i for the polarisation that absorbs most. By 5 eV that cross-section has risen further, to 74. The sphere's plasmon needs ε₁ near −3.5 and a small ε₂.", "From 3.38 eV to 6.17 eV, ε₁ is negative for one polarisation and positive for another, and that is the widest of several such stretches. But to count as hyperbolic it has to be larger in size than ε₂ in both, and no such range is 0.05 eV wide. Within that stretch it comes nearest at 3.80 eV, where ε is −1.7 + 10i along a, 3.8 + 8.1i along b and −4.1 + 11i along c."]}, "run_times": {"this_property": ["r²SCAN single point with independent-particle optics (12 atoms, 243 k-points, 160 bands, k·p interpolation between the k-points): 2.4 min on 4 vCPUs (Intel Xeon)."]}}